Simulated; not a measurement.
{"formula": "VS2", "space_group": "P6_3/mmc", "property": "one free layer's structure and bands, and the energy to peel it off the crystal", "method": {"name": "r²SCAN+rVV10, with HSE06 for the gap that is marked so", "program": "dft", "known_error": "Layers with moments or a Hubbard U are all but untested against measurement, and in our tests of r²SCAN+rVV10 on others its exfoliation energies lay within the wide scatter of measurements for three crystals and 35% under the one measurement for a fourth, the gaps of 11 monolayers were on average a fifth narrower than tunnelling spectra give on a substrate (which itself narrows them), and the ionisation energies of three dichalcogenides were within 0.15 eV of the usual values on a substrate, so that with the narrow gaps their affinities came out 0.4 to 0.6 eV too large, while wide-gap BN's ionisation energy was 1.5 eV too small. Those tests were all without HSE06."}, "notes": ["Those differ slightly, which adds to the error of any difference between the runs, and can by itself fail a check.", "The layer's values leave out spin–orbit coupling.", "The free layer keeps the order of spins that it has within the crystal, though the crystal as a whole is antiferromagnetic, and no other was tried.", "The shortest contact between the crystal's layers is S–S.", "The layer was relaxed with about 14 Å of vacuum between its images, keeping its symmetry, and wasn't tested for distortions or unstable vibrations. Its cell is converged to about 0.3% by its stress, with any steps made between relaxations in fixed cells.", "The space group and the ground state are the bulk crystal's, as are the sizes of the errors in the later notes, though their warnings about the method hold for the layer too.", "The remaining notes are on the crystal's structure and ground state.", "r²SCAN+rVV10 can choose the wrong magnetic order, or give one to a crystal that really has none."], "caution": "Some of these results are doubtful; see the notes after them.", "values": {"exfoliation_energy_meV_per_Å2": 21.5, "exfoliation_energy_meV_per_atom": 63, "exfoliation_energy_from_a_better_stacking_meV_per_Å2": 21.7, "layer_band_gap_eV": 0.48, "layer_gap_is_direct": false, "layer_least_direct_gap_within_one_spin_eV": 0.79, "layer_valence_top_at": "Γ", "layer_conduction_bottom_at": "a point 0.8 of the way from Γ to M", "layer_band_gap_hse06_eV": 0.91, "layer_ionisation_energy_eV": 6.3, "layer_electron_affinity_eV": 5.82, "layer_magnetic_order": "ferromagnetic", "layer_net_moment_μB_per_formula_unit": 1.0, "layer_thickness_between_outermost_nuclei_Å": 2.96, "layer_strain_when_freed_percent": 0.0, "layer_spacing_in_the_crystal_Å": 6.1, "shortest_contact_between_layers_Å": 3.63}, "structure": {"free_layer": {"layer_group_in_its_standard_setting": "p-6m2", "cell": {"a": 3.174, "b": 3.174, "gamma": 120.0}, "columns": ["element", "x", "y", "height_Å", "moment_within_its_sphere_μB"], "atoms": [["V", 0.3333, 0.6667, 0.0, 0.92], ["S", 0.0, 0.0, -1.481, -0.07], ["S", 0.0, 0.0, 1.481, -0.07]], "relaxed_in": "r²SCAN+rVV10"}, "bulk_crystal": {"cell": {"a": 3.174, "c": 12.196}, "sites": [["V", "2c", "1/3", "2/3", 0.25], ["S", "4f", "1/3", "2/3", 0.6286]], "relaxed_in": "r²SCAN+rVV10", "starting_structure": "a calculated one from the Alexandria database"}}, "ground_state": {"method": "r²SCAN+rVV10", "program": "dft", "energy_above_hull_meV_per_atom": 14, "magnetic_order": "antiferromagnetic"}, "notes_on_the_results": {"notes": ["By an estimate from runs of rigid layers, the crystal would gain 0.2 meV/Å² by sliding its layers to another stacking.", "The edges of the layer's gap belong to opposite spins.", "Where the edges lie is less sure than the gap, since other valleys may come close.", "In HSE06, by the DFT code, at the same positions and without spin–orbit coupling, the layer's gap is 0.91 eV. The crystal's gap in HSE06 is 0.71 eV.", "The remaining notes are on the crystal's structure and ground state.", "Calculated moments can open a gap as narrow as this crystal's in one that is really a metal, as r²SCAN's do in TaSe₂, though a real gap may also be wider."]}, "run_times": {"this_property": ["r²SCAN+rVV10 single point, 6 runs (spin-polarised): from 7 s to 19 s (both of those: 6 atoms, 300 k-points) on 4 vCPUs (AMD EPYC), summing to 69 s.", "r²SCAN+rVV10 single point (6 atoms, 300 k-points, spin-polarised): 15 s on 16 vCPUs (AMD EPYC).", "r²SCAN+rVV10 relaxation in a fixed cell, 2 runs (3 atoms, 100 k-points, spin-polarised, cell with vacuum): 7 s (2 steps) and 9 s (3 steps) on 4 vCPUs (AMD EPYC).", "r²SCAN+rVV10 single point with band energies, 3 runs (3 atoms, 100 k-points, spin-polarised, cell with vacuum): from 12 s (bands at 21 k-points) to 24 s (bands at 117 k-points) on 4 vCPUs (AMD EPYC), summing to 50 s.", "HSE06 single point with band energies, 3 runs (98 k-points, spin-polarised): from 17 s (3 atoms, bands at 4 k-points, cell with vacuum) to 22 s (6 atoms, bands at 3 k-points) on 16 vCPUs (AMD EPYC), summing to 56 s.", "PBEsol+U single point, 5 runs (spin-polarised): from 6 s (3 atoms, 25 k-points, cell with vacuum) to 10 s (6 atoms, 50 k-points) on 4 vCPUs (AMD EPYC), summing to 38 s.", "HSE06 single point (3 atoms, 98 k-points, spin-polarised, cell with vacuum): 30 s on 16 vCPUs (AMD EPYC).", "PBEsol+U search for the lowest filling of the orbitals (6 atoms, 50 k-points, spin-polarised, light settings): 6 s on 4 vCPUs (AMD EPYC).", "HSE06 single point with band energies (6 atoms, 98 k-points, bands at 3 k-points, spin-polarised): 48 s on 16 vCPUs (AMD EPYC).", "Together these used 52 vCPU-minutes."]}}